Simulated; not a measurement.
{"material": "amorphous Si₇₂Zr₂₁Al₇ oxynitride with 72% N", "nominal_atomic_percent": {"Al": 2.86, "N": 42.55, "O": 16.55, "Si": 29.45, "Zr": 8.59}, "how_its_cells_were_made": "The learned potential PET-MAD-S 1.6 cooled 6 melts of about 99 atoms (starting temperature 3600 to 4000 K) at 79 to 88 K/ps, with its pressure corrected to DFT's, to 45% of their starting temperature, and then to 300 K in a few ps. VASP, in r²SCAN+rVV10 without spin, then relaxed each glass's atoms and volume at 0 K. Springs kept the hot anions from pairing. So fast a quench leaves more disorder than a real glass has, and the composition may really crystallise or unmix.", "cell": "Number 5 of 6. One cell's values scatter about the glass's.", "atoms_in_the_cell": {"Al": 3, "N": 41, "O": 17, "Si": 29, "Zr": 8}, "structure": {"method": "A learned potential's quench, last relaxed in r²SCAN+rVV10 by our DFT code.", "cubic_cell_side_angstrom": 10.466, "positions_angstrom": {"Al": [[9.45, 1.69, 4.3], [4.74, 3.9, 1.75], [4.59, 5.81, 6.64]], "N": [[2.49, 2.65, 9.17], [0.09, 1.33, 0.03], [7.33, 8.43, 4.85], [6.38, 7.99, 2.0], [4.9, 5.8, 2.14], [5.02, 4.51, 7.85], [1.24, 3.93, 0.79], [9.03, 7.58, 3.39], [0.62, 1.12, 7.65], [9.84, 4.83, 9.2], [5.42, 1.83, 4.47], [4.83, 9.65, 5.6], [7.04, 4.04, 9.88], [4.4, 4.49, 5.25], [0.51, 5.88, 5.55], [9.65, 3.47, 4.88], [4.24, 4.1, 0.05], [3.38, 1.72, 6.79], [1.22, 3.82, 7.05], [5.82, 7.26, 7.04], [0.54, 1.71, 2.56], [2.14, 5.72, 9.61], [0.15, 6.45, 1.22], [3.6, 8.2, 2.75], [9.18, 3.57, 0.86], [7.48, 5.61, 1.63], [0.54, 0.81, 4.86], [2.93, 0.27, 3.75], [0.94, 8.83, 2.57], [5.69, 6.47, 9.88], [8.05, 5.79, 5.42], [6.33, 2.95, 1.87], [6.75, 9.02, 9.35], [4.2, 8.65, 8.55], [8.74, 1.0, 6.02], [9.08, 8.96, 1.17], [2.08, 8.6, 0.15], [9.49, 9.8, 9.03], [2.68, 5.87, 3.81], [8.66, 2.11, 8.62], [4.97, 1.08, 9.47]], "O": [[5.59, 10.11, 3.1], [7.96, 1.25, 3.35], [2.62, 0.08, 8.93], [7.32, 0.22, 0.52], [6.27, 1.23, 7.2], [3.52, 3.35, 2.81], [1.99, 8.23, 4.97], [9.66, 7.21, 7.73], [2.89, 6.41, 6.6], [7.42, 3.34, 6.58], [5.21, 7.03, 4.57], [2.81, 1.02, 0.89], [10.17, 9.27, 6.46], [1.83, 3.27, 4.52], [7.19, 3.81, 4.06], [4.76, 9.63, 0.69], [1.4, 8.31, 8.15]], "Si": [[7.46, 3.98, 1.12], [4.65, 0.34, 4.34], [0.6, 4.12, 5.5], [2.27, 9.07, 3.59], [1.64, 1.5, 3.84], [10.31, 0.47, 6.3], [0.21, 2.58, 1.15], [3.23, 4.2, 4.13], [8.62, 3.63, 9.43], [3.35, 1.32, 9.86], [5.88, 10.35, 10.19], [2.58, 4.08, 10.1], [2.01, 6.63, 5.25], [1.93, 2.32, 7.59], [6.63, 2.34, 3.42], [9.99, 1.05, 8.97], [4.99, 8.97, 2.1], [7.8, 1.79, 7.13], [8.17, 4.13, 5.33], [8.24, 9.46, 10.23], [10.35, 4.97, 0.4], [5.82, 8.26, 5.66], [4.13, 6.67, 3.35], [10.28, 8.68, 8.0], [10.05, 7.83, 2.05], [2.67, 8.89, 9.08], [5.67, 7.78, 8.69], [5.47, 4.71, 9.43], [6.15, 6.53, 1.07]], "Zr": [[7.76, 9.4, 2.94], [1.18, 10.33, 1.04], [4.49, 0.11, 7.51], [5.07, 2.98, 6.45], [2.19, 6.82, 0.96], [7.16, 6.33, 3.62], [9.17, 7.43, 5.53], [0.86, 5.71, 7.97]]}}, "density": {"method": "The volume that VASP's r²SCAN+rVV10 gave after the learned potential's quench.", "known_error": "It was 4% from the measured density (root mean square) in 45 oxide glasses and dense films.", "g_per_cm3": 3.58}, "thermal_conductivity": {"method": "Calculated by the harmonic theory of Allen and Feldman, in r²SCAN+rVV10 without spin, by our plane-wave PAW DFT code. That relaxed the cell's atoms again at its volume, to 0.003 eV/Å, and found its force constants by perturbation theory, at 500 eV and Γ. They were interpolated to 4×4×4 wavevectors, with the long-ranged forces of the Born charges. A mode's diffusivity sums its couplings to the others by the heat flux, and we gave that sum's delta function a Gaussian's standard deviation of 1.6 meV, which is four spacings of the lower half of the modes. The modes have Bose–Einstein statistics, and the structure is frozen at every temperature. Anharmonicity, the long free paths of sound waves, any electrons' heat and a film's interfaces are left out.", "known_error": "It usually reads low, and it failed its check on films. For about 55 bulk oxide glasses at room temperature, it gave a median 0.8 of the measured value, and 0.65 to 1.1 for eight in ten. About a quarter of those were measured as diffusivities, which we multiplied by our own heat capacities. For 19 oxide and nitride films the median was 0.8 too, but that range was 0.5 to 1.6, and it predicted the changes between one laboratory's films no better than assuming none. In–Zn and In–Ga–Zn oxides read 0.45 to 0.75, and no oxide of Hf or Zr could be checked. Other temperatures are nearly unchecked, and the cold values can be much lower still, as Si₃N₄'s was at 100 K.", "at_300_k_w_per_m_k": 1.05, "along_x_y_and_z_at_300_k_w_per_m_k": [1.1, 0.971, 1.08], "by_temperature_w_per_m_k": {"100 K": 0.406, "150 K": 0.639, "200 K": 0.817, "250 K": 0.951, "300 K": 1.05, "400 K": 1.19, "500 K": 1.27, "600 K": 1.32}}, "dielectric_response": {"method": "Perturbation theory in r²SCAN+rVV10 by our DFT code, on a shifted 2×2×2 mesh, with the ions' part from the harmonic modes at Γ. One soft mode can dominate that part in a cell.", "known_error": "These weren't themselves checked against measurements. In 356 oxide cells both constants were a median 2% above those of a method in VASP, whose static constant erred by about 25% against measured oxides. That one was 1.6 to 1.8 times too high for five of nine films with much La or Zr, and only 0.4 to 0.6 of the four highest measured constants, those of Nb₂O₅, SrTa₂O₆, LaLuO₃ and a bismuth borate.", "electronic_dielectric_constant": 4.33, "static_dielectric_constant": 13.6, "mean_born_charges_e": {"Al": 2.78, "N": -2.55, "O": -2.13, "Si": 3.33, "Zr": 4.5}}, "run_times": ["r²SCAN+rVV10 relaxation, perturbation theory with a field and Allen–Feldman sums in our DFT code (98 atoms): 364 s on 16 vCPUs (AMD EPYC)."]}